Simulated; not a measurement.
{"material": "amorphous SiO₂/largely crystalline HfO₂ with an oxide layer of 75% Ra and 25% Dy", "family": "dipole layers between amorphous silica and largely crystalline hafnia", "design": {"dopant": "Ra", "codopant": "Dy", "share": 25}, "added_cations_1e14_per_cm2": {"Dy": 1.81, "Ra": 5.44}, "method": "Learned potentials made this structure. NEP89 quenched the two films, and PET-MAD relaxed them, and then, with every mass set to 25 u, melted the middle of the stack at 5000 K, held it at 3200 K for 4.5 ps, cooled it to 1400 K in 9 ps and then to 100 K, and relaxed it. r²SCAN in our DFT code at 500 eV (PAW, Γ point, dipole correction) then relaxed it for up to 12 steps, towards 0.12 eV/Å. Atoms tagged 0 stayed where the potentials put them, and those tagged 2 moved as one body. The undoped stacks' and crystalline oxides' values were calculated beforehand in our DFT code, with the same PAW files. A threshold shift is the vacuum step of a blank, which is the same stack with a layer of HfO₂, less this stack's. The learned potential is poor for open 4f shells, so it melted Y in place of Dy, and only the DFT relaxation tells the two apart. There Dy is trivalent, with its 4f electrons held in the core, so their levels are left out of the gap.", "check_against_measurements": "This method missed its check: for six elements, differences between mean shifts were 0.32 V off, where 0.25 was allowed and predicting no change gives 0.44. That supports a large change's direction, and not its size. The other quantities are unchecked. Measured with Dy alone, in other stacks: about −0.25 V from a 1 nm cap, of which an unknown share reached the interface (Van Elshocht et al., Journal of Vacuum Science and Technology B 27, 209, 2009). No measured shift was compared for Ra.", "limits": "There is no silicon channel, gate metal or fixed charge, and the layer was put at the interface by hand. The potentials have no explicit long-range electrostatics. PET-MAD's energies favour large dipoles more than r²SCAN's do, so it probably exaggerates differences between layers. The slab's free faces can set its gap. The melt's height is fixed by an assumed volume for each oxide, which the added thickness mostly repeats.", "note": "This is one small glass. Its step scatters from glass to glass by 0.6 to 1.2 V, depending on the layer, so only the mean of many is a prediction. A state's shares are as our DFT code divides it among the atoms, and another division would give other shares.", "caution": "Some of these results are doubtful; see the notes after them.", "zero_of_the_shifts": "The blank only adds HfO₂ to HfO₂, which should shift nothing, yet its vacuum step lies 0.26 ± 0.05 V from that of the stack with no layer, for an unknown cause. So the zero of these shifts is unsure by about that much, and those from the blank were mostly more negative than the measured ones.", "threshold_shift_of_all_cells_V": {"mean": -1.025, "standard_error": 0.08, "cells": 124, "mean_from_the_stack_with_no_layer": -0.768}, "r2SCAN": {"vacuum_step_hafnia_less_silica_eV": -0.534, "slab_gap_eV": 3.78, "highest_filled_state_shares": {"O": 0.93, "Si": 0.0, "Hf": 0.03, "Ra": 0.04, "Dy": 0.0}, "lowest_empty_state_shares": {"O": 0.5, "Si": 0.03, "Hf": 0.41, "Ra": 0.03, "Dy": 0.02}, "threshold_shift_V": -1.026, "largest_force_left_eV_per_angstrom": 0.107, "dopants": {"Dy": {"effective_coordination_number": 4.9, "oxygen_bond_angstrom": 2.214, "share_of_its_oxygens_on_Si": 0.6, "share_of_its_oxygens_on_Hf": 0.5}, "Ra": {"effective_coordination_number": 6.47, "oxygen_bond_angstrom": 2.83, "share_of_its_oxygens_on_Si": 0.3, "share_of_its_oxygens_on_Hf": 0.83}}, "Si_O_Si_bridges": 42, "oxygens_on_one_Si": 11, "O_O_bonds": 0}, "structure_from_the_learned_potentials": {"cell_angstrom": [10.5, 10.5, 30.0], "elements": "O O Si O O O O Si Si O O Si O O O Si O O Si Si Si O O Si O O O Si O O Si Si O O O O O Si Si O O O Si Si O O Si O O Si O O O O O O O O O Si O Si Si O O O O Si Si O O Si O Hf O Hf O Hf Hf O O Hf Hf O O O O Hf O O O O O O O Hf O Hf O Hf O Hf O O Hf O O Hf O O O Hf O Hf O O O O O Hf O O O Hf O O O O Hf Hf O Hf Hf Hf O O O Hf O O O O O Hf O O Ra Ra O O Ra Ra O Dy Ra Dy O O Ra O O", "tags": "01110100010100111001001000001100110001001010111011101010000110101111011111221112112122221122211211111212211122222222111112111212122112122221122211111111111111111", "positions_angstrom": [[2.293, 9.936, 7.354], [7.798, 0.516, 9.725], [0.794, 8.526, 15.154], [2.74, 5.205, 11.005], [10.026, 10.475, 7.56], [7.66, 7.804, 10.301], [7.614, 9.796, 6.251], [3.198, 8.731, 6.76], [0.568, 2.601, 8.828], [3.816, 1.852, 12.871], [9.346, 1.275, 5.463], [4.673, 2.164, 11.557], [1.461, 1.271, 8.835], [9.196, 4.045, 5.594], [2.064, 3.918, 14.492], [6.662, 6.511, 9.914], [9.013, 7.854, 12.579], [6.15, 9.936, 8.406], [1.002, 10.329, 8.254], [7.268, 3.921, 11.779], [3.392, 6.002, 7.636], [3.493, 7.612, 7.913], [8.156, 2.499, 11.578], [0.441, 7.893, 5.96], [5.853, 1.203, 6.445], [0.282, 7.858, 7.601], [1.754, 5.787, 7.703], [6.083, 5.442, 6.902], [2.408, 7.636, 11.34], [5.37, 0.805, 10.928], [0.398, 6.431, 8.412], [9.341, 2.633, 6.383], [7.19, 5.102, 10.591], [5.761, 3.322, 11.907], [2.081, 8.043, 5.688], [0.166, 2.857, 7.286], [4.703, 9.292, 6.278], [2.995, 4.108, 9.835], [6.062, 10.117, 6.79], [10.09, 9.16, 5.379], [4.614, 8.172, 12.718], [6.029, 2.026, 8.906], [1.495, 6.202, 11.306], [9.2, 10.286, 6.154], [1.072, 9.37, 9.6], [1.442, 3.778, 9.447], [2.106, 9.371, 10.836], [9.614, 5.577, 7.816], [9.206, 10.326, 11.491], [5.909, 8.946, 13.396], [9.933, 2.134, 9.932], [6.267, 6.156, 8.345], [10.222, 7.245, 15.139], [4.55, 5.86, 6.435], [3.664, 2.788, 10.423], [10.116, 6.56, 5.448], [7.469, 5.895, 6.129], [5.995, 3.833, 6.906], [8.076, 2.392, 7.363], [6.214, 0.586, 9.558], [6.902, 9.433, 12.226], [9.087, 5.544, 6.239], [8.789, 1.257, 10.712], [3.85, 4.76, 8.606], [1.774, 10.232, 12.075], [0.811, 5.785, 12.682], [5.154, 6.931, 10.501], [8.285, 8.825, 11.572], [6.465, 2.39, 7.388], [7.84, 4.629, 13.085], [0.502, 6.441, 10.026], [4.144, 7.946, 11.198], [4.429, 7.068, 18.395], [8.428, 3.004, 20.405], [4.698, 0.681, 22.612], [8.19, 1.942, 24.191], [5.149, 0.702, 16.858], [0.824, 7.74, 20.896], [3.141, 5.619, 18.516], [6.436, 3.094, 24.62], [0.024, 9.942, 14.979], [8.775, 3.755, 16.79], [9.936, 4.528, 23.088], [7.349, 8.818, 18.415], [4.697, 5.93, 22.606], [9.942, 0.652, 24.565], [1.186, 0.686, 22.607], [4.692, 7.19, 24.188], [9.954, 4.444, 20.989], [1.91, 0.453, 18.501], [9.945, 8.343, 24.618], [8.193, 8.658, 22.805], [4.694, 8.657, 22.799], [6.621, 7.87, 14.397], [1.723, 6.73, 19.483], [4.69, 1.942, 24.191], [7.157, 2.61, 16.569], [8.319, 9.903, 19.789], [10.349, 2.212, 16.732], [5.399, 2.545, 17.574], [3.88, 3.074, 16.424], [1.187, 1.943, 24.19], [2.015, 1.334, 15.634], [1.186, 3.41, 22.798], [1.189, 7.193, 24.185], [5.121, 1.748, 19.392], [2.422, 9.378, 20.88], [1.719, 3.273, 16.397], [6.446, 0.652, 24.562], [4.689, 3.404, 22.796], [2.939, 5.901, 24.55], [9.942, 9.78, 23.091], [8.185, 5.936, 22.608], [2.938, 4.523, 23.086], [8.187, 3.409, 22.8], [1.181, 5.934, 22.605], [6.507, 3.875, 20.953], [7.86, 1.313, 19.594], [10.214, 9.733, 20.914], [0.678, 0.248, 16.965], [1.634, 3.959, 18.435], [2.94, 8.34, 24.616], [9.539, 7.41, 20.28], [4.548, 3.17, 20.578], [10.409, 2.053, 20.276], [6.44, 5.901, 24.564], [9.665, 10.083, 18.061], [6.44, 8.342, 24.621], [1.302, 0.543, 20.387], [6.445, 9.776, 23.094], [8.198, 0.685, 22.609], [1.21, 3.635, 20.357], [1.294, 5.737, 14.688], [6.438, 4.527, 23.09], [8.532, 4.065, 18.72], [9.937, 3.094, 24.618], [2.94, 0.651, 24.558], [8.191, 7.19, 24.192], [2.938, 3.092, 24.616], [8.09, 5.49, 16.184], [2.013, 7.719, 14.394], [1.192, 8.66, 22.794], [9.936, 5.902, 24.56], [2.943, 9.776, 23.091], [6.682, 9.46, 20.936], [2.51, 5.728, 16.553], [9.957, 6.87, 17.791], [7.672, 10.29, 16.142], [4.659, 4.227, 18.832], [3.709, 9.289, 10.39], [4.224, 7.705, 15.888], [0.933, 1.893, 12.929], [2.993, 4.597, 20.892], [8.294, 6.445, 14.123], [6.808, 6.726, 20.201], [4.061, 1.328, 14.96], [2.626, 2.101, 20.675], [0.099, 4.643, 15.953], [4.553, 9.728, 19.268], [5.336, 10.105, 14.336], [1.44, 8.777, 16.659]]}, "structure_after_r2SCAN": {"cell_angstrom": [10.5, 10.5, 30.0], "elements": "O O Si O O O O Si Si O O Si O O O Si O O Si Si Si O O Si O O O Si O O Si Si O O O O O Si Si O O O Si Si O O Si O O Si O O O O O O O O O Si O Si Si O O O O Si Si O O Si O Hf O Hf O Hf Hf O O Hf Hf O O O O Hf O O O O O O O Hf O Hf O Hf O Hf O O Hf O O Hf O O O Hf O Hf O O O O O Hf O O O Hf O O O O Hf Hf O Hf Hf Hf O O O Hf O O O O O Hf O O Ra Ra O O Ra Ra O Dy Ra Dy O O Ra O O", "tags": "01110100010100111001001000001100110001001010111011101010000110101111011111221112112122221122211211111212211122222222111112111212122112122221122211111111111111111", "positions_angstrom": [[2.293, 9.936, 7.354], [7.816, 0.543, 9.687], [0.91, 8.642, 14.989], [2.756, 5.205, 10.992], [10.026, 10.475, 7.56], [7.756, 7.788, 10.158], [7.614, 9.796, 6.251], [3.198, 8.731, 6.76], [0.568, 2.601, 8.828], [3.813, 1.89, 12.806], [9.346, 1.275, 5.463], [4.685, 2.186, 11.515], [1.461, 1.271, 8.835], [9.196, 4.045, 5.594], [2.142, 4.008, 14.439], [6.72, 6.511, 9.892], [9.139, 7.857, 12.403], [6.15, 9.936, 8.406], [1.002, 10.329, 8.254], [7.298, 3.929, 11.753], [3.392, 6.002, 7.636], [3.493, 7.612, 7.913], [8.166, 2.486, 11.578], [0.441, 7.893, 5.96], [5.853, 1.203, 6.445], [0.282, 7.858, 7.601], [1.754, 5.787, 7.703], [6.083, 5.442, 6.902], [2.48, 7.636, 11.297], [5.387, 0.809, 10.924], [0.398, 6.431, 8.412], [9.341, 2.633, 6.383], [7.234, 5.092, 10.543], [5.786, 3.336, 11.857], [2.081, 8.043, 5.688], [0.166, 2.857, 7.286], [4.703, 9.292, 6.278], [2.994, 4.104, 9.83], [6.062, 10.117, 6.79], [10.09, 9.16, 5.379], [4.69, 8.267, 12.696], [6.029, 2.026, 8.906], [1.528, 6.223, 11.31], [9.2, 10.286, 6.154], [1.102, 9.356, 9.577], [1.45, 3.78, 9.421], [2.162, 9.357, 10.798], [9.614, 5.577, 7.816], [9.271, 10.341, 11.405], [6.049, 9.017, 13.291], [9.913, 2.174, 9.892], [6.267, 6.156, 8.345], [10.346, 7.37, 15.028], [4.55, 5.86, 6.435], [3.697, 2.783, 10.356], [10.116, 6.56, 5.448], [7.469, 5.895, 6.129], [5.995, 3.833, 6.906], [8.076, 2.392, 7.363], [6.228, 0.587, 9.561], [6.96, 9.4, 12.015], [9.087, 5.544, 6.239], [8.808, 1.273, 10.687], [3.85, 4.76, 8.606], [1.843, 10.213, 12.033], [0.852, 5.857, 12.689], [5.239, 6.955, 10.522], [8.376, 8.82, 11.43], [6.465, 2.39, 7.388], [7.867, 4.659, 13.041], [0.532, 6.448, 10.017], [4.219, 7.984, 11.187], [4.628, 7.266, 18.328], [8.706, 3.214, 20.301], [4.981, 0.986, 22.482], [8.473, 2.248, 24.061], [5.328, 0.838, 16.777], [1.105, 8.02, 20.755], [3.349, 5.829, 18.374], [6.719, 3.399, 24.49], [0.17, 10.076, 14.798], [8.99, 3.875, 16.702], [10.219, 4.834, 22.958], [7.591, 8.98, 18.328], [4.98, 6.236, 22.476], [10.226, 0.957, 24.435], [1.47, 0.991, 22.477], [4.975, 7.495, 24.058], [10.22, 4.703, 20.873], [2.117, 0.696, 18.334], [10.229, 8.649, 24.488], [8.476, 8.964, 22.674], [4.978, 8.963, 22.669], [6.782, 7.958, 14.282], [1.872, 6.892, 19.349], [4.974, 2.248, 24.061], [7.359, 2.735, 16.49], [8.618, 10.038, 19.7], [10.521, 2.31, 16.508], [5.599, 2.691, 17.462], [4.061, 3.195, 16.304], [1.471, 2.249, 24.06], [2.242, 1.403, 15.535], [1.47, 3.715, 22.668], [1.472, 7.499, 24.054], [5.454, 1.972, 19.311], [2.689, 9.643, 20.74], [1.918, 3.368, 16.326], [6.73, 0.958, 24.432], [4.973, 3.71, 22.666], [3.222, 6.206, 24.42], [10.226, 10.086, 22.961], [8.469, 6.241, 22.477], [3.222, 4.829, 22.956], [8.47, 3.714, 22.67], [1.464, 6.239, 22.474], [6.782, 4.127, 20.827], [8.234, 1.495, 19.514], [10.514, 10.069, 20.813], [0.871, 0.356, 16.843], [1.895, 4.117, 18.323], [3.223, 8.646, 24.486], [9.786, 7.829, 20.169], [4.827, 3.408, 20.444], [10.707, 2.332, 20.156], [6.724, 6.206, 24.434], [9.89, 10.219, 17.95], [6.723, 8.648, 24.491], [1.594, 0.833, 20.242], [6.729, 10.081, 22.964], [8.481, 0.991, 22.479], [1.482, 3.917, 20.257], [1.477, 5.863, 14.706], [6.722, 4.833, 22.96], [8.78, 4.271, 18.611], [10.221, 3.4, 24.488], [3.223, 0.957, 24.428], [8.475, 7.496, 24.062], [3.222, 3.398, 24.486], [8.274, 5.552, 16.018], [2.142, 7.854, 14.252], [1.475, 8.966, 22.664], [10.22, 6.207, 24.43], [3.226, 10.082, 22.961], [6.966, 9.731, 20.85], [2.773, 5.93, 16.415], [10.016, 7.095, 17.69], [7.83, 10.449, 16.07], [4.868, 4.406, 18.674], [3.759, 9.285, 10.323], [4.292, 8.146, 15.85], [0.949, 1.78, 13.071], [3.274, 4.871, 20.77], [8.434, 6.506, 14.018], [6.968, 6.886, 19.994], [4.267, 1.475, 14.875], [2.919, 2.365, 20.554], [0.326, 4.833, 16.032], [4.897, 9.933, 19.242], [5.57, 10.255, 14.188], [1.552, 8.901, 16.505]]}, "notes_on_the_results": {"known_limit": "Where our DFT code holds a lanthanide's 4f shell in the core, it uses pslibrary's PAW files with an added f projector. That projector was set by agreement with VASP, so a repeat in VASP isn't wholly independent. "}, "run_times": ["melt and quench of 2 cells with the learned potential PET-MAD, 64 runs (161 atoms): 2,037 to 5,938 s each on 4 vCPUs (AMD EPYC, Intel Xeon).", "r²SCAN relaxation in our DFT code, 127 runs (161 atoms): 320 to 2,757 s each on 16 vCPUs (AMD EPYC, Intel Xeon).", "HSE06 single point in our DFT code, 4 runs (161 atoms): 553 to 1,303 s each on 16 vCPUs (AMD EPYC, Intel Xeon)."]}